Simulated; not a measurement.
{"material": "amorphous Al₅₂Si₄₈ oxide", "nominal_atomic_percent": {"Al": 18.98, "O": 63.5, "Si": 17.52}, "how_its_cells_were_made": "The learned potential PET-MAD-S 1.6 cooled 6 melts of about 100 atoms (starting temperature 3800 to 4300 K) at 84 to 94 K/ps, with its pressure corrected to DFT's, to 45% of their starting temperature, and then to 300 K in a few ps. VASP, in r²SCAN+rVV10 without spin, then relaxed each glass's atoms and volume at 0 K. Springs kept the hot anions from pairing. So fast a quench leaves more disorder than a real glass has, and the composition may really crystallise or unmix.", "cell": "Number 5 of 6. One cell's values scatter about the glass's.", "atoms_in_the_cell": {"Al": 18, "O": 61, "Si": 17}, "structure": {"method": "A learned potential's quench, last relaxed in r²SCAN+rVV10 by our DFT code.", "cubic_cell_side_angstrom": 10.762, "positions_angstrom": {"Al": [[9.64, 3.31, 9.32], [6.82, 8.94, 9.59], [7.59, 10.72, 4.05], [10.61, 0.3, 0.88], [7.67, 10.11, 1.05], [9.1, 0.53, 8.97], [6.3, 1.72, 7.67], [6.89, 3.1, 4.75], [2.09, 5.02, 2.82], [4.81, 1.05, 1.37], [0.45, 6.82, 7.9], [2.0, 4.25, 5.35], [2.15, 4.78, 10.05], [7.5, 9.95, 6.63], [0.96, 9.86, 8.7], [3.79, 7.15, 1.22], [6.43, 7.97, 2.24], [2.77, 7.68, 9.42]], "O": [[3.01, 5.48, 5.96], [3.6, 8.61, 10.73], [0.62, 1.82, 1.2], [7.19, 6.78, 3.28], [10.69, 0.0, 9.87], [5.6, 2.41, 9.06], [1.75, 5.53, 8.34], [4.85, 10.69, 2.68], [7.73, 0.56, 7.71], [0.69, 3.6, 9.81], [6.97, 7.06, 9.39], [2.45, 9.45, 2.81], [7.75, 4.62, 4.93], [8.9, 0.73, 1.37], [5.49, 6.62, 0.95], [4.31, 4.53, 7.92], [8.8, 10.06, 5.37], [7.54, 8.55, 7.66], [9.61, 3.92, 6.34], [1.46, 4.4, 1.3], [10.26, 1.41, 5.59], [7.9, 5.72, 0.56], [9.06, 4.99, 2.8], [6.35, 10.31, 5.29], [10.1, 2.04, 8.1], [9.53, 6.85, 8.34], [3.85, 0.53, 0.06], [6.55, 0.88, 0.82], [3.72, 7.16, 8.04], [4.72, 8.2, 2.67], [7.51, 3.22, 1.45], [3.95, 9.72, 4.94], [8.19, 10.04, 9.98], [1.29, 3.12, 6.43], [10.65, 10.15, 7.28], [3.42, 3.62, 10.14], [7.5, 9.56, 2.75], [7.02, 3.04, 6.61], [2.77, 6.34, 10.6], [5.4, 3.72, 4.19], [0.59, 10.04, 4.6], [7.46, 5.89, 6.97], [5.87, 4.72, 9.98], [5.37, 9.75, 9.16], [0.69, 7.07, 6.21], [6.75, 8.69, 0.62], [2.77, 3.64, 3.84], [9.37, 6.62, 4.8], [7.49, 1.66, 4.02], [8.55, 1.99, 10.01], [5.01, 0.81, 6.93], [2.69, 10.03, 8.82], [0.6, 7.7, 3.54], [2.99, 6.36, 2.5], [9.73, 3.88, 0.54], [8.45, 4.25, 8.52], [0.92, 5.25, 4.24], [4.17, 1.52, 4.64], [0.07, 9.75, 1.95], [4.33, 2.53, 2.09], [1.09, 8.09, 8.94]], "Si": [[10.35, 10.57, 5.73], [0.91, 9.24, 3.21], [7.84, 1.83, 0.72], [4.22, 2.82, 3.65], [10.55, 2.63, 6.62], [0.23, 6.69, 4.74], [7.98, 6.98, 8.01], [8.5, 4.51, 1.4], [6.48, 6.01, 10.61], [3.94, 10.04, 9.87], [3.98, 9.51, 3.3], [4.79, 0.26, 5.46], [3.29, 5.72, 7.5], [8.25, 5.83, 3.97], [4.76, 3.75, 9.29], [0.52, 3.29, 0.67], [8.09, 4.34, 6.89]]}}, "density": {"method": "The volume that VASP's r²SCAN+rVV10 gave after the learned potential's quench.", "known_error": "It was 4% from the measured density (root mean square) in 45 oxide glasses and dense films.", "g_per_cm3": 2.58}, "thermal_conductivity": {"method": "Calculated by the harmonic theory of Allen and Feldman, in r²SCAN+rVV10 without spin, by our plane-wave PAW DFT code. That relaxed the cell's atoms again at its volume, to 0.003 eV/Å, and found its force constants by perturbation theory, at 500 eV and Γ. They were interpolated to 4×4×4 wavevectors, with the long-ranged forces of the Born charges. A mode's diffusivity sums its couplings to the others by the heat flux, and we gave that sum's delta function a Gaussian's standard deviation of 1.6 meV, which is four spacings of the lower half of the modes. The modes have Bose–Einstein statistics, and the structure is frozen at every temperature. Anharmonicity, the long free paths of sound waves, any electrons' heat and a film's interfaces are left out.", "known_error": "It usually reads low, and it failed its check on films. For about 55 bulk oxide glasses at room temperature, it gave a median 0.8 of the measured value, and 0.65 to 1.1 for eight in ten. About a quarter of those were measured as diffusivities, which we multiplied by our own heat capacities. For 19 oxide and nitride films the median was 0.8 too, but that range was 0.5 to 1.6, and it predicted the changes between one laboratory's films no better than assuming none. In–Zn and In–Ga–Zn oxides read 0.45 to 0.75, and no oxide of Hf or Zr could be checked. Other temperatures are nearly unchecked, and the cold values can be much lower still, as Si₃N₄'s was at 100 K.", "at_300_k_w_per_m_k": 1.04, "along_x_y_and_z_at_300_k_w_per_m_k": [1.02, 1.05, 1.05], "by_temperature_w_per_m_k": {"100 K": 0.46, "150 K": 0.678, "200 K": 0.837, "250 K": 0.952, "300 K": 1.04, "400 K": 1.15, "500 K": 1.22, "600 K": 1.27}}, "dielectric_response": {"method": "Perturbation theory in r²SCAN+rVV10 by our DFT code, on a shifted 2×2×2 mesh, with the ions' part from the harmonic modes at Γ. One soft mode can dominate that part in a cell.", "known_error": "These weren't themselves checked against measurements. In 356 oxide cells both constants were a median 2% above those of a method in VASP, whose static constant erred by about 25% against measured oxides. That one was 1.6 to 1.8 times too high for five of nine films with much La or Zr, and only 0.4 to 0.6 of the four highest measured constants, those of Nb₂O₅, SrTa₂O₆, LaLuO₃ and a bismuth borate.", "electronic_dielectric_constant": 2.41, "static_dielectric_constant": 5.81, "mean_born_charges_e": {"Al": 2.7, "O": -1.68, "Si": 3.17}}, "run_times": ["r²SCAN+rVV10 relaxation, perturbation theory with a field and Allen–Feldman sums in our DFT code (96 atoms): 343 s on 16 vCPUs (AMD EPYC)."]}